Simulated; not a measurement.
{"formula": "Ge3F8", "space_group": "P2_1/c", "property": "point defect", "of": {"defect": "Ge vacancy", "site": ["Ge", "4e", 0.3748, 0.0926, 0.3317]}, "method": {"name": "r²SCAN+rVV10 supercell at one k-point, searched from several starting structures in PBEsol, corrected for its size, and set against HSE06's band edges", "program": "VASP 6.6.1, with our DFT code for the band edges and the permittivity, and pydefect 0.10.1 for the correction"}, "notes": ["Charges from +2 to −2 were calculated, in a supercell of 88 atoms whose images lie 10.1 Å apart. There, at one mean-value k-point, away from Γ, VASP relaxed 17 defect structures with PBEsol, and then, with r²SCAN+rVV10, the best at each charge that the defect held. A relaxation stops, often at its first step in the second functional, once it is predicted to gain under 4 meV more in the first or 8 meV in the second, and that gain is counted. One that runs out of steps may have up to 50 meV left. The size correction (after Kumagai and Oba) uses a static permittivity of 6 to 34 by axis.", "The remaining notes are on the crystal's structure and ground state.", "The gap of a halide in r²SCAN+rVV10 is typically 25 to 35% too narrow, by our tests."], "caution": "Some of these results are doubtful; see the notes after them.", "structure": {"cell": {"a": 4.86, "b": 5.038, "c": 12.606, "beta": 111.89}, "sites": [["Ge", "2a", 0, 0, 0], ["Ge", "4e", 0.3748, 0.0926, 0.3317], ["F", "4e", 0.0159, 0.5602, 0.3623], ["F", "4e", 0.219, 0.6952, 0.0584], ["F", "4e", 0.3317, 0.1867, 0.0375], ["F", "4e", 0.4127, 0.0799, 0.752]], "relaxed_in": "r²SCAN+rVV10", "starting_structure": "a calculated one from the Materials Project"}, "values": {"host_band_gap_eV": 5.88, "stable_charges": [0, -2], "further_charges_may_be_stable": true, "transition_levels": [{"charges": "0/-2", "above_valence_band_eV": 2.11, "below_conduction_band_eV": 3.76}], "formation_energy_with_fermi_level_at_valence_band_top_eV": {"0": 2.1, "-1": 4.78, "-2": 6.33}, "formation_energy_with_fermi_level_in_mid_gap_eV": 0.45, "growth_for_these_energies": {"favours_the_defect": "most", "chemical_potentials_from_elements_at_0_K_eV": {"Ge": -0.9}, "in_equilibrium_with": ["solid GeF₄ from our own calculations"]}, "opposite_growth": {"chemical_potentials_from_elements_at_0_K_eV": {"Ge": 0.0}, "in_equilibrium_with": ["elemental Ge"], "adds_to_formation_energy_eV": 0.9}}, "ground_state": {"method": "r²SCAN+rVV10", "program": "our DFT code", "energy_above_hull_meV_per_atom": 0, "magnetic_order": "none"}, "notes_on_the_results": {"notes": ["Aligned by the mean electrostatic potential, HSE06's valence-band top lies 0.44 eV below r²SCAN+rVV10's, and its conduction-band bottom 0.47 eV above r²SCAN+rVV10's, whose gap is 4.96 eV with the supercell's settings. Unless it is said below, a deep level stays put while those edges move, so its depth changes by that edge's shift.", "The level (0/−2) takes more than one electron at once (negative U), and there the charge −1 lies 0.56 eV higher.", "At a charge of 0, one Ge atom nearby moves 1.7 Å, to lie between two empty sites, and then has 6 F at 1.73 to 1.92 Å, and 5 atoms have between them formed 3 F–Ge bonds of 1.88 to 2.10 Å. At a charge of +2, one Ge atom nearby moves 1.7 Å, to lie between two empty sites, and then has 6 F at 1.73 to 1.92 Å. At a charge of −2, its 3 nearest F (at first 1.94 to 2.01 Å away) move about 0.15 Å outwards.", "It didn't settle on every site, so a lower one may have been missed.", "At a charge of +2, but for the move of the valence-band top to HSE06's, holes are bound hardly more deeply than in the perfect crystal, if at all, and may lie on the host. So that charge isn't counted. Two or more of the vacancy's holes can bond the anions around it in many ways, and the search began from few of those. In our tests on cations' vacancies a wider one lowered some states by over 1 eV, and changed the stable charges of 25 of 38, mostly by adding a positive one low in the gap. So at the charges that hold that many holes the energy may be too high, and a stable charge or a level may be missing or wrong. Whether a charge more positive than 0 is stable isn't known, since that turns on an energy that this method can't give.", "These numbers aren't settled, and are only for information. With the Fermi level at the valence-band top, the formation energy came out at −0.92 eV at a charge of +2 and 1.17 eV at +1. Counted from the valence-band top, the runs put the level (+2/0) at 1.51 eV.", "F₂ is taken as no richer than at 1000 K and 1 bar, and all else is at 0 K. With the Fermi level less than 2.71 eV below the conduction-band bottom its energy is below zero, so it would form until it had pushed the Fermi level back.", "Only the nearest neighbours are listed, so longer bonds may be left out. HSE06 often makes so wide a gap too narrow, by a few tenths of an eV or, in the widest, by over 2 eV, so levels may lie further from one edge or both than is given, and one just inside the true gap may be missed. The edges' error also passes into the formation energies of charged states, and of those with a shallow or localised carrier."], "on_the_method": {"known_error": "This sort of defect wasn't checked systematically, but donors' levels deeper than 0.1 eV were 0.4 eV from measured ones on average, and anion vacancies' 0.6 eV; formation energies were 0.5 eV off for Schottky and Frenkel pairs, nearly all in halides, and a like calculation of neutral oxygen vacancies was 0.8 eV off."}}, "run_times": {"this_property": ["Our DFT code, r²SCAN single point (22 atoms, 32 k-points): 11 s on 4 vCPUs (AMD EPYC).", "Our DFT code, r²SCAN single point (22 atoms, 128 k-points): 10 s on 16 vCPUs (AMD EPYC).", "Our DFT code, r²SCAN single point with band energies, 3 runs (22 atoms, 32 k-points): from 8 s (bands at 27 k-points) to 13 s (bands at 91 k-points) on 16 vCPUs (AMD EPYC), summing to 31 s.", "Our DFT code, HSE06 single point with band energies (22 atoms, 18 k-points, bands at 3 k-points): 80 s on 16 vCPUs (AMD EPYC).", "Our DFT code, r²SCAN single point with band energies (22 atoms, 64 k-points, bands at 4 k-points): 3 s on one H100 GPU.", "Our DFT code, r²SCAN DFPT Γ-point phonons, permittivity and Born charges with their ground state (22 atoms, 32 k-points, further k-points of its own for the field's response): 2.0 min on 16 vCPUs (Intel Xeon).", "pydefect, finite-size charge corrections, 17 runs: 2 s each on 4 vCPUs (Intel Xeon), summing to 34 s.", "Its runs, timed or not, include those on the perfect crystal, and any on an element, but not those behind its hull of competing phases."]}}